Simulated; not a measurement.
{"formula": "PdCu5Au6", "space_group": "Cmmm", "property": "optical response and colour of a metal", "method": {"name": "r²SCAN", "program": "dft", "known_error": "In our tests on 21 metals, its reflectance near 633 nm missed the measured one by 4 percentage points in the median, but by 19 to 28 in copper, TiN and AuAl₂, and in an earlier test by 38 in VN."}, "notes": ["The spectrum is that of independent particles, without local fields or spin–orbit coupling. The free electrons' damping isn't calculated, but taken as 0.1 eV. The transitions between bands are smeared by 0.1 eV, and their lifetimes, which would smooth peaks and dips, are left out.", "A reflectance is a flat surface's at normal incidence, and the colour is that of its mirror reflection in daylight. They and ε are means over polarisations. The film is free-standing and has that mean ε, and the sunlight is AM1.5G. The sphere is far smaller than the wavelength, and a value for a range is a mean over photon energy.", "r²SCAN puts the filled d bands of Cu and Au too high, so any transitions from them begin too low, in a true metal by some tenths of an eV.", "The lowest plasmon is taken as the first energy at which ε₁ rises through zero with an ε₂ under 2, or under 5 if that zero is sharp."], "values": {"unscreened_plasma_energy_of_free_electrons_eV": 7.08, "least_unscreened_plasma_energy_over_polarisations_eV": 7.01, "polarisation_of_plasmon_and_onset": "none, as they are those of the mean ε", "lowest_plasmon_eV": null, "interband_onset_eV": null, "reflectance_percent": {"450 nm": 51, "550 nm": 61, "633 nm": 66, "650 nm": 68}, "permittivity_at_633_nm": {"ε1": -9.5, "ε2": 11}, "interband_ε2": {"0.5 eV": 75, "0.75 eV": 23, "1 eV": 10, "1.25 eV": 6.5, "1.5 eV": 7.4, "2 eV": 10, "3 eV": 8.1, "5 eV": 4.8}, "plasmonic_quality_−ε1/ε2_at_633_nm": 0.88, "colour_CIELAB": {"L*": 83, "a*": 0, "b*": 9, "C*": 9}, "sunlight_absorbed_by_an_opaque_piece_percent": 26, "daylight_through_a_10_nm_film_percent": 37, "width_of_hyperbolic_range_eV": 0.0, "absorption_of_a_small_sphere_in_water_um2_per_um3": {"400 to 700 nm": 26, "700 to 1350 nm": 3.3}, "mean_interband_ε2_from_800_to_2500_nm": 18}, "structure": {"cell": {"a": 4.023, "b": 12.057, "c": 7.341}, "sites": [["Pd", "2a", 0, 0, 0], ["Cu", "2d", 0, 0, 0.5], ["Cu", "4i", 0, 0.3353, 0], ["Cu", "4j", 0, 0.3321, 0.5], ["Au", "4l", 0, 0.5, 0.2633], ["Au", "8n", 0, 0.1689, 0.2534]], "relaxed_in": "r²SCAN", "starting_structure": "a calculated one from the Alexandria database"}, "ground_state": {"method": "r²SCAN", "program": "dft", "energy_above_hull_meV_per_atom": 8, "magnetic_order": "none"}, "notes_on_the_results": {"notes": ["The free electrons' plasma energy is 7.08 eV (7.1 along a, 7.1 along b and 7.0 along c). The mean ε₁ first rises through zero at 6.20 eV, but with an ε₂ of 4.1 that is too damped to count as a plasmon. With such a loss a zero counts only if its width is under a fifth of its energy, and this one's width is more than that energy. The mean ε has no plasmon up to 24 eV.", "Up to 8 eV, the mean ε₂ of the transitions between bands has a local peak of 10 at 2.0 eV. It is already over 1 at 0.3 eV, the lowest energy that is looked at, so no onset is given.", "The absorption of a small sphere of it in water has no strong, clear peak between 0.5 and 5 eV, but rises to 84 μm² per μm³ by 5 eV. The sphere's plasmon needs ε₁ near −3.5 and a small ε₂.", "From 5.27 eV to 6.63 eV, ε₁ is negative for one polarisation and positive for another. But to count as hyperbolic it has to be larger in size than ε₂ in both, and no such range is 0.05 eV wide. Within that stretch it comes nearest at 6.07 eV, where ε is −0.35 + 4.2i along a, −0.32 + 4.2i along b and 0.35 + 4.1i along c."]}, "run_times": {"this_property": ["r²SCAN single point with independent-particle optics (12 atoms, 324 k-points, 176 bands, k·p interpolation between the k-points): 2.7 min on 4 vCPUs (Intel Xeon)."]}}